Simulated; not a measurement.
{"film": "amorphous In–Zn oxide (In:Zn = 2:1)", "defect": "an added O₂ molecule", "series": "O₂ molecules in amorphous In–Zn oxide (In:Zn = 2:1), from site to site", "method": "Plane-wave PAW DFT in our DFT code, at the one k-point (¼, ¼, ¼) and at the film's own fixed lattice. r²SCAN found the structures, with the middle of a smooth cutoff at 330 eV in the searches and then at 540 eV. HSE06, DD-PBE0 and HISS are single points at those structures, at 510 eV. DD-PBE0 has 1/ε∞ = 0.246 of exact exchange, by the film's calculated ε∞, and HISS is a double range-separated hybrid. An even number of electrons was relaxed without spin, and then tested for a lower magnetic state in r²SCAN, but not in the hybrids. \"HSE06, relaxed\" is no single point, but has each structure converged again in HSE06. At each charge DFT relaxed starting structures about the site. Where a first round of those gave a form of the wanted sort, with an even number of electrons, a learned potential proposed more. The lowest form of that sort was taken, which needn't be the lowest in the cell. Where hops were searched, it then settled, step by step, into any lower minimum that it reaches with its charge kept, either over less than 0.2 eV or, if that minimum is no hop away, by a way no higher than its lowest hop. The film wasn't annealed about it. The two added O stay bonded: as a molecule at 0, a superoxide at −1 and a peroxide at −2. Unlike other even forms, the molecule was relaxed with spin, as a triplet, and has to keep at least 1.4 of its spin of 2 on its own atoms. Two separate added O may lie lower, and so may the charge −4, as two oxide ions. The first starts lay within about 3.5 Å of the chosen O, and were followed wherever they relaxed to. No dispersion correction was added, which would lower a molecule's energy in the film. Its turning and rattling are treated as harmonic vibrations, which is crude in a wide void. A formation energy has the Fermi level at the same method's conduction edge, counts O from ½O₂ at rest, and has Kumagai and Oba's correction for a charge's images. A level (q/q′) is the Fermi level at which those charges' lowest forms tie. Unless they say otherwise, levels are counted from the same method's conduction edge in the perfect cell, with its atoms at rest, so a positive one is in the band. The valence edge is that cell's highest filled level, and a level under it means that the holes would rather be in the band. Two charges' forms may lie at different places, and what is calculated from both then includes the energy of that move. The edges are from a 2×2×2 mesh through Γ. Electrons that spread over more than a quarter of the atoms are the band's, and give no value. Atoms' charges and spins, lengths and harmonic wavenumbers are r²SCAN's, the last with all but the defect's own atoms held. A free energy adds the ideal gases, those atoms' modes and an O₂'s spin states, less the chosen O's three modes for each O of the film that those atoms include or replace, and no other change in the film's vibrations or edges. To see whether the glass itself had relaxed, each of r²SCAN's forms was undone and relaxed, which can miss a gain. A form one hop away wasn't, and may include one. It's the end of a hop that was recorded, and others may end lower. In, Ga and Zn count as bonded to O, F or N within 2.65, 2.35 and 2.5 Å, and to Cl within 0.35 more. Two anions are bonded within 2.1 Å, or 2.3 with Cl. A metal's count of O leaves out an added O₂. Its bond to O is broken or made if it passes that length by 0.15 Å on both sides. Coordinates are in Å from the middle of the defect's anions, or from the O that has most of a lone hole, as are a form's distances to the chosen site and to other forms. The film's change leaves out any atom that is added or taken out, with its bonds.", "film's_making": "The film is modelled by 8 cubic, periodic and stoichiometric cells of 168 atoms, with no surface and no hydrogen of their own. A learned potential cooled each from a melt, at 30 K/ps from 1,900 to 700 K, at no pressure. Most compositions were cooled more slowly, but those like this one then tend to crystallise. r²SCAN relaxed the cells to zero pressure, though a cube keeps a shear stress of about 1 GPa, and aged them: it put a vacancy (neutral, and +2) or a proton at each O, or a hydride beside each metal atom, relaxed, undid that and relaxed again, and kept any form that was over 0.04 eV lower with no O–O or metal–metal bond. A wider search can still find lower ones. A sputtered or ALD film isn't made so, and its structure may differ.", "known_errors": "At 30 sites of ten such defects in three compositions, r²SCAN's search was repeated with up to twice the starts and other random shakes. Of their 55 forms, 51 kept their energy within 0.05 eV. The other four differed by 0.3 to 0.5 eV (20 to 35% of r²SCAN's mean gap), two each way, so a search can miss a lower form. In cells four times as large, relaxed again in r²SCAN at the lower cutoff and with no new search, 55 formation energies moved by 0.13 eV, and 39 levels by 0.12 (root mean squares; both about 9% of that gap). Those of charged added O, of two holes and of two trapped electrons moved by up to 0.5. At the same structures, 16 r²SCAN levels differed in VASP by 0.04 eV, and 47 formation energies by 0.08 (root mean squares; 3 and 6% of that gap). From each method's conduction edge, 27 two-electron levels of added O, and of N, F or Cl in an O's place, lay on average 0.60 eV higher in r²SCAN than in the RPA with G₀W₀'s edge, and 0.42 higher in HSE06 (20 and 14% of G₀W₀'s gap). DD-PBE0's and HISS's differed from the RPA's by 2 and 4% of it (root mean squares).", "lab_check": "No energy or level of this defect in an amorphous film was compared with a measurement, so those and their trends with composition are unchecked. We found no sound measured energy of a peroxide of In, Ga or Zn. In crystals, the enthalpies of making Li₂O₂, SrO₂ and BaO₂ from their metals' oxides and O₂ were compared with measured ones, at 298 K and with r²SCAN's harmonic modes. HSE06's were too high by 0.29 eV for each added O (a root mean square; 49% of their size), which misses our bar of 0.2 eV, DD-PBE0's by 49%, HISS's by 41% and r²SCAN's by 27%. HSE06's changes between metals were off by 17% of the measured changes, within our bar of 50%. HSE06's gap of amorphous InGaZnO₄ is 21% under measured ones, and DD-PBE0's and HISS's are 8 to 9% over.", "cell": {"atoms": "In48 Zn24 O96", "side_Å": 13.05, "film's_density_g/cm³": 6.48}, "site": "cell 1, site 114, an O that was chosen beside its cell's widest void", "cell's_gap_eV": {"r²SCAN": 0.94, "HSE06": 1.98, "DD-PBE0": 2.62, "HISS": 2.84, "HSE06, relaxed": 2.05}, "calculated_static_permittivity_in_the_correction": 14.2, "charges": [{"charge": "0", "starting_structures": "28", "it_is": "a triplet O₂ molecule", "bonds": ["O–O at 1.214 Å"], "its_anions": [{"atom": "O", "its_metals_(and_how_many_O_each_has)": "none", "Bader_charge_e": -0.09, "spin": 0.88}, {"atom": "O", "its_metals_(and_how_many_O_each_has)": "none", "Bader_charge_e": -0.05, "spin": 0.91}], "from_the_chosen_site_Å": 2.56, "film's_change": {"furthest_move": "O by 0.14 Å"}, "its_own_atoms'_wavenumbers_cm⁻¹": [1493, 202, 187, 152, 115, 62], "formation_energy_eV": {"r²SCAN": 0.17, "HSE06": 0.59, "DD-PBE0": 0.58, "HISS": 0.49, "HSE06, relaxed": 0.56}, "to_add_for_a_free_energy_eV": {"against": "0.2 bar of O₂", "100 °C": 0.61, "250 °C": 0.83}}, {"charge": "−1", "starting_structures": "14, of which 2 shared their charge with a band, or had another spin on the molecule", "it_is": "a superoxide ion", "bonds": ["O–O at 1.322 Å"], "its_anions": [{"atom": "O", "its_metals_(and_how_many_O_each_has)": "In at 2.36 Å (5 O)", "Bader_charge_e": -0.34, "spin": 0.51}, {"atom": "O", "its_metals_(and_how_many_O_each_has)": "In at 2.33 Å (5 O), In at 2.38 Å (5 O)", "Bader_charge_e": -0.43, "spin": 0.42}], "from_the_chosen_site_Å": 2.66, "film's_change": {"furthest_move": "O by 0.44 Å", "bonds_broken": "1 In–O and 1 Zn–O", "bonds_made": "2 In–O"}, "atoms_within_3.5_Å_xyz": "O 0.15 -0.15 -0.63; O -0.15 0.15 0.63; In -1.04 -2.04 -1.40; In 1.40 1.47 1.77; O -0.28 -2.68 0.59; In -0.73 -1.38 2.35; O 1.58 2.34 -0.20; O -2.63 -0.64 -0.99; O 1.01 -0.29 3.04; In 2.83 1.01 -1.15; O 2.72 -1.11 -1.45; O 3.15 0.31 0.93; O -1.55 3.05 0.71", "its_own_atoms'_wavenumbers_cm⁻¹": [1166, 444, 273, 237, 192, 150], "highest_filled_Kohn–Sham_level,_where_it's_over_the_valence_edge_and_lies_at_the_defect,_from_the_conduction_edge_eV": {"r²SCAN": -0.67, "HSE06": -1.76, "DD-PBE0": -2.42, "HSE06, relaxed": -1.68}, "formation_energy_eV": {"r²SCAN": -0.29, "HSE06": -0.01, "DD-PBE0": -0.31, "HISS": -0.57, "HSE06, relaxed": -0.08}, "of_which_the_images'_correction_in_r²SCAN_eV": 0.07, "to_add_for_a_free_energy_eV": {"against": "0.2 bar of O₂", "100 °C": 0.7}}, {"charge": "−2", "starting_structures": "40", "it_is": "a peroxide ion", "bonds": ["O–O at 1.498 Å"], "its_anions": [{"atom": "O", "its_metals_(and_how_many_O_each_has)": "Zn at 2.10 Å (3 O), In at 2.25 Å (5 O)", "Bader_charge_e": -0.69}, {"atom": "O", "its_metals_(and_how_many_O_each_has)": "In at 2.26 Å (5 O), In at 2.30 Å (5 O)", "Bader_charge_e": -0.68}], "from_the_chosen_site_Å": 2.67, "film's_change": {"furthest_move": "Zn by 0.85 Å", "move_over_0.5_Å": "1 Zn and 1 O", "bonds_broken": "1 In–O and 2 Zn–O", "bonds_made": "1 In–O"}, "its_own_atoms'_wavenumbers_cm⁻¹": [806, 443, 332, 302, 287, 210], "highest_filled_Kohn–Sham_level,_where_it's_over_the_valence_edge_and_lies_at_the_defect,_from_the_conduction_edge_eV": {"r²SCAN": 0.01, "HSE06": -1.03, "DD-PBE0": -1.69, "HISS": -2.0, "HSE06, relaxed": -0.96}, "formation_energy_eV": {"r²SCAN": 0.13, "HSE06": 0.33, "DD-PBE0": -0.26, "HISS": -0.59, "HSE06, relaxed": 0.21}, "of_which_the_images'_correction_in_r²SCAN_eV": 0.34, "to_add_for_a_free_energy_eV": {"against": "0.2 bar of O₂", "100 °C": 0.74}}], "between_the_charges'_forms_in_r²SCAN_Å": {"0 and −1": 0.4, "0 and −2": 0.3, "−1 and −2": 0.2}, "levels_from_the_conduction_edge_eV": {"(0/−2)": {"r²SCAN": -0.02, "HSE06": -0.13, "DD-PBE0": -0.42, "HISS": -0.54, "HSE06, relaxed": -0.17}, "(0/−1)": {"r²SCAN": -0.46, "HSE06": -0.59, "DD-PBE0": -0.89, "HISS": -1.06, "HSE06, relaxed": -0.64}, "(−1/−2)": {"r²SCAN": 0.42, "HSE06": 0.34, "DD-PBE0": 0.05, "HISS": -0.02, "HSE06, relaxed": 0.29}}, "correlation_energy_U,_the_second_electron's_level_less_the_first's_eV": {"r²SCAN": 0.88, "HSE06": 0.94, "DD-PBE0": 0.94, "HISS": 1.04, "HSE06, relaxed": 0.93}, "stablest_of_these_charges_at_the_conduction_edge,_before_any_hop": {"r²SCAN": "−1", "HSE06": "−1", "DD-PBE0": "−1", "HISS": "−2", "HSE06, relaxed": "−1"}, "those_methods_agree_on_it": false, "notes": ["At charge −2, in r²SCAN, the highest filled level lies over the conduction edge or within 0.3 eV of it, so in a larger cell the band may take its electrons."], "note_on_the_runs": "A run of rough relaxations has up to four, with the time of all and the steps of the longest.", "run_times": ["rough r²SCAN relaxations of a search, in our DFT code, 7 runs (170 atoms): 658 to 2,252 s each on 8 vCPUs (AMD EPYC, Intel Xeon).", "rough r²SCAN relaxations of a search, in our DFT code, 28 runs (168 to 170 atoms): 58 to 1,210 s each on 4 vCPUs (AMD EPYC, Intel Xeon).", "relaxations with a learned potential, and not DFT, 2 runs (170 atoms): 7 to 8 s each on one shared H100.", "r²SCAN relaxation and single point, in our DFT code (170 atoms): 1,439 s on 16 vCPUs (Intel Xeon).", "single points in HSE06, DD-PBE0, HISS, with the search for lower states, in our DFT code, 3 runs (170 atoms): 41 to 276 s each on one H100.", "HSE06 relaxation and single point, in our DFT code, 3 runs (170 atoms): 37 to 97 s each on one H100.", "r²SCAN force constants by finite differences, in our DFT code, 4 runs (168 to 170 atoms): 210 to 2,173 s each on 8 vCPUs (AMD EPYC, Intel Xeon).", "r²SCAN relaxation and single point, in our DFT code, 3 runs (168 to 170 atoms): 217 to 559 s each on 8 vCPUs (AMD EPYC, Intel Xeon).", "the molecule O₂ in each method, in our DFT code (2 atoms): 246 s on 8 vCPUs (AMD EPYC).", "single points in HSE06, DD-PBE0, HISS, with the search for lower states, in our DFT code (168 atoms): 57 s on one H200.", "HSE06 relaxation and single point, in our DFT code (168 atoms): 25 s on one H200.", "single points in r²SCAN, HSE06, DD-PBE0, HISS, with the search for lower states, in our DFT code (168 atoms): 126 s on one H200.", "single points in HSE06, with the search for lower states, in our DFT code (168 atoms): 40 s on one H200."]}